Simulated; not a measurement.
{"property": "hyperfine couplings of a paramagnetic defect, as ESR and ENDOR would see them", "host": "β-Ga₂O₃", "formula": "Ga2O3", "defect": "Li on a site of Ga next to a vacancy of O", "symbol": "Li_Ga–v_O", "charge": 1, "spin_S": "1/2", "lies_on": "site 1 of Ga's 2 kinds (4 O at a mean 1.84 Å in the crystal) and site 1 of O's 3 kinds (3 Ga at a mean 1.91 Å in the crystal)", "method": "Every coupling is calculated by DFT, and not measured, in the plane-wave PAW program VASP 6.6.1 (a patched build), with the tensors as in Szász, Hornos, Marsman and Gali (Phys. Rev. B 88, 075202). Each is under its method's name: the screened hybrid HSE06; DD-PBE0, an unscreened hybrid with a share of 1/ε∞ = 0.265 of exact exchange (with ε∞ from r²SCAN in our DFT code); the meta-GGA r²SCAN; or the GGA PBEsol. With less exact exchange a trapped carrier tends to spread further. The cell has 170 sites, on r²SCAN's lattice from our DFT code, with the Γ point alone, a cutoff of 435 eV and the PAW files Ga_d_GW, Li_sv_GW and O. The starting structure and the spin came from an earlier search over sites, shapes and spins, in r²SCAN and HSE06 in our DFT code. HSE06 relaxed it at that spin, aiming at forces under 0.05 eV/Å. Each method was then made self-consistent at that one structure and spin, from HSE06's orbitals. The contact term includes VASP's perturbative term for the core's polarisation at O, which VASP finds with a GGA's potential in every method. It leaves out the frozen core's polarisation at Ga. The calculation is scalar-relativistic, with no spin–orbit coupling, and so has no g shift and no orbital term. It has no vibrations either. Nuclear spins, moments and abundances are from EasySpin's table, after Stone (IAEA INDC(NDS)-0658 and 0650).", "lab_check": "For nuclei other than transition-metal guests' own, the method passed its check against 73 measured couplings of 45 centres: HSE06's median error in a coupling's size was 7%, with 65 within 30%. DD-PBE0's was 7%, r²SCAN's 10% and PBEsol's 19%. HSE06's median error in 16 measured quadrupole couplings' sizes was 8%, and 58 of 71 centres had the point group of their source's model. Signs weren't checked, and many of the measured values were read from abstracts or from others' tables. Another 8 measured centres have no finished calculation.", "known_error": "In tests in HSE06 on a few centres, the largest coupling of the atom with the most spin changed by up to 7% in a cell twice as large (5 centres, in SiC, AlN, Si₃N₄ and HfO₂), by up to 3% with a higher cutoff and finer grids (9 centres), and by under 1% when relaxed further (10). In the first two of those tests, weaker couplings changed by up to 11% and 6%. All of those were at the Γ point. For five more centres in smaller cells of InGaZnO₄, In₂O₃ and ZnO, three of them at a mean-value point, the higher cutoff and finer grids changed none by over 4%. In narrower gaps the spin reaches further, and the errors are larger: for Se⁺ in Si, in PBEsol, 512 sites on a mesh changed the nearest Si's coupling by about 20%, and a weaker one by over a factor of two. Each PAW file was tested on a few small radicals or free ions, against all-electron X2C in PySCF in the same functional, with the coupling's operator by our own code. Each isotope below has VASP's error in a for the worst test with s-like spin, and for the worst with pure p or d spin, whose a comes from polarisation alone, where there was such a test. Those errors are percentages of the all-electron HSE06 value, and a positive one lies on the side away from zero. With p or d spin, much of r²SCAN's and PBEsol's difference from HSE06 in a is this error in the core's treatment, so b and the atoms' spins compare the functionals more fairly. The field gradients weren't tested in that way. Quadrupole couplings of B, Zn, Ga, Ge and In may be somewhat off. Searching 61 defects again, with three times the random moves, found a lower state at 7 of their 183 stable charges (4%).", "definitions": "Couplings are for H = S·A·I, with the state's whole spin S, and include the sign of the isotope's magnetic moment. The isotropic part a is the contact term. The axial part b is half of the dipolar principal value of largest size, so an axial tensor has a + 2b along its axis and a − b across it. At g = 2, 28.0 MHz splits a line by 1 mT. Vzz is the electric field gradient's principal value of largest size, and η is |Vxx − Vyy|/|Vzz|. In the methods other than HSE06, b and Vzz are from the principal values whose axes lie nearest to HSE06's. An atom's spin is the net spin, in electrons, of all the space that is nearer to it than to any other atom, so a vacancy's is shared among its neighbours. The parts by angular momentum are those within its PAW sphere, which misses much of a diffuse orbital and can take in some of a neighbour's. Places are in Å from the defect's middle. They and the axes are in the Cartesian frame of the primitive cell below. A small v is a vacancy.", "notes": ["The quadrupole coupling of Li may be somewhat too large. "], "structure_in_HSE06": {"in_words": "One Li lies 0.54 Å from a 4-fold site of Ga, with 3 O at 1.76 to 1.87 Å. A 3-fold site of O is empty, 2.37 Å from the Li.", "atoms_as_element_x_y_z_spin": ["Li -0.28 -0.04 -1.15 0.00", "O -1.23 -1.49 -0.87 0.00", "O 1.25 0.03 -2.06 0.00", "O -1.18 1.59 -0.98 0.82", "Ga -0.13 1.73 2.53 0.00", "Ga -0.15 -1.69 2.50 0.00", "O -0.28 0.04 3.59 0.00"]}, "spin_on_all_atoms_by_element": {"HSE06": {"Ga": -0.02, "Li": 0.0, "O": 1.02}, "DD-PBE0": {"Ga": -0.02, "Li": 0.0, "O": 1.02}, "r²SCAN": {"Ga": -0.02, "Li": 0.0, "O": 1.03}, "PBEsol": {"Ga": -0.02, "Li": 0.0, "O": 1.02}}, "isotopes": {"⁷Li": {"I": "3/2", "γ/2π_MHz/T": 16.548, "Q_barn": -0.04, "natural_abundance_percent": 92.41, "tests_on_radicals": {"with s-like spin": {"all_electron_a_in_HSE06_MHz": 385, "VASP's_error_percent": {"HSE06": -5, "r²SCAN": -7, "PBEsol": -4}}}}, "¹⁷O": {"I": "5/2", "γ/2π_MHz/T": -5.774, "Q_barn": -0.0256, "natural_abundance_percent": 0.038, "tests_on_radicals": {"with s-like spin": {"all_electron_a_in_HSE06_MHz": -275, "VASP's_error_percent": {"HSE06": 3, "r²SCAN": 15, "PBEsol": 6}}, "with pure p spin": {"all_electron_a_in_HSE06_MHz": -58.8, "VASP's_error_percent": {"HSE06": 5, "r²SCAN": 69, "PBEsol": 19}}, "VASP's_error_in_b_in_HSE06_percent": 2}}, "⁶⁹Ga": {"I": "3/2", "γ/2π_MHz/T": 10.248, "Q_barn": 0.171, "natural_abundance_percent": 60.108, "tests_on_radicals": {"with s-like spin": {"all_electron_a_in_HSE06_MHz": 1783, "VASP's_error_percent": {"HSE06": -1, "r²SCAN": -3, "PBEsol": 0}}, "with pure p spin": {"all_electron_a_in_HSE06_MHz": -310, "VASP's_error_percent": {"HSE06": 22, "r²SCAN": 31, "PBEsol": 5}}, "VASP's_error_in_b_in_HSE06_percent": -2}}}, "about_the_shells": "No symmetry was imposed on the runs. The approximate point group has those of the crystal's operations that keep the nearby atoms within 0.07 Å (0.2 Å in a flexible network, if its bonds match), and the main spins and their couplings within 15%, in HSE06 or on a mesh if one was run. Spins and tensors are averaged over it, since the supercell and its k-point often have less symmetry than the defect. Where they split like nuclei by more than that, the group found is too low. A shell is the nuclei of one element that lie about as far from the defect's middle and whose principal values match within about 5% of the largest, by symmetry or by chance. Its values are their mean, and its place, neighbours and axis are those of one of them. Only the defect's own atoms, those with the most spin and the most strongly coupled are given, and none that lies nearly as close to the defect's image in the next cell. The values are for one frozen structure, whose spin can be gathered on fewer atoms than ESR finds. A real centre that hops or tunnels between like distortions shows their average, and one on another of the host's sites may differ.", "approximate_point_group": "C1", "shells": [{"nucleus": "⁷Li", "count": 1, "role": "the defect's own", "place_Å": "-0.28 -0.04 -1.15", "from_the_nearest_atom_with_the_most_spin_Å": 1.87, "neighbours": "3 O at 1.76 to 1.87 Å", "spin_on_each_atom": {"HSE06": -0.003, "DD-PBE0": -0.003, "r²SCAN": -0.004, "PBEsol": -0.003}, "spin_in_its_sphere_in_HSE06": {"p": -0.001}, "isotropic_a_MHz": {"HSE06": -3.95, "DD-PBE0": -4.02, "PBEsol": -2.95}, "axial_b_MHz": {"HSE06": 3.21, "DD-PBE0": 3.25, "r²SCAN": 2.89, "PBEsol": 2.34}, "principal_values_in_HSE06_MHz": [-7.63, -6.68, 2.47], "axis_of_b_in_HSE06": "-0.47 0.88 0.03", "quadrupole_coupling_eQVzz/h_MHz": {"HSE06": -0.42, "DD-PBE0": -0.42, "r²SCAN": -0.44, "PBEsol": -0.42}, "η_in_HSE06": 0.74}, {"nucleus": "¹⁷O", "count": 1, "role": "the one with the most spin in HSE06", "place_Å": "-1.18 1.59 -0.98", "neighbours": "1 Li at 1.87 Å and 2 Ga at 1.89 to 2.03 Å", "spin_on_each_atom": {"HSE06": 0.823, "DD-PBE0": 0.835, "r²SCAN": 0.739, "PBEsol": 0.597}, "spin_in_its_sphere_in_HSE06": {"s": 0.013, "p": 0.668}, "isotropic_a_MHz": {"HSE06": -56.4, "DD-PBE0": -57.6, "r²SCAN": -97.9, "PBEsol": -27.8}, "core's_part_of_a_in_HSE06_MHz": 107, "axial_b_MHz": {"HSE06": -126, "DD-PBE0": -128, "r²SCAN": -114, "PBEsol": -90.5}, "principal_values_in_HSE06_MHz": [-308, 70.9, 68.1], "axis_of_b_in_HSE06": "-0.23 -0.06 0.97", "quadrupole_coupling_eQVzz/h_MHz": {"HSE06": -12.5, "DD-PBE0": -12.7, "r²SCAN": -10.7, "PBEsol": -7.26}, "η_in_HSE06": 0.51}, {"nucleus": "⁶⁹Ga", "count": 1, "place_Å": "-0.11 3.10 -0.60", "from_the_nearest_atom_with_the_most_spin_Å": 1.89, "neighbours": "4 O at 1.83 to 1.89 Å", "spin_on_each_atom": {"HSE06": -0.006, "DD-PBE0": -0.006, "r²SCAN": -0.007, "PBEsol": -0.004}, "spin_in_its_sphere_in_HSE06": {"s": -0.005, "p": -0.01, "d": 0.005}, "isotropic_a_MHz": {"HSE06": -76.1, "DD-PBE0": -75.7, "r²SCAN": -76.7, "PBEsol": -65.8}, "axial_b_MHz": {"HSE06": 1.34, "DD-PBE0": 1.37, "r²SCAN": 1.46, "PBEsol": 1.44}, "principal_values_in_HSE06_MHz": [-78.7, -76.2, -73.4], "quadrupole_coupling_eQVzz/h_MHz": {"HSE06": -24.0, "DD-PBE0": -24.3, "r²SCAN": -22.2, "PBEsol": -20.2}, "η_in_HSE06": 0.98}, {"nucleus": "¹⁷O", "count": 1, "place_Å": "-0.63 1.56 -3.45", "from_the_nearest_atom_with_the_most_spin_Å": 2.53, "neighbours": "3 Ga at 1.86 to 2.01 Å", "spin_on_each_atom": {"HSE06": 0.129, "DD-PBE0": 0.123, "r²SCAN": 0.166, "PBEsol": 0.191}, "spin_in_its_sphere_in_HSE06": {"s": 0.005, "p": 0.116}, "isotropic_a_MHz": {"HSE06": -31.3, "DD-PBE0": -31.4, "r²SCAN": -38.0, "PBEsol": -22.8}, "core's_part_of_a_in_HSE06_MHz": 19.3, "axial_b_MHz": {"HSE06": -22.8, "DD-PBE0": -21.8, "r²SCAN": -28.2, "PBEsol": -30.6}, "principal_values_in_HSE06_MHz": [-76.9, -8.53, -8.47], "axis_of_b_in_HSE06": "-0.23 0.02 0.97", "quadrupole_coupling_eQVzz/h_MHz": {"HSE06": 3.22, "DD-PBE0": 3.34, "r²SCAN": 2.45, "PBEsol": 2.19}, "η_in_HSE06": 0.11}, {"nucleus": "⁶⁹Ga", "count": 1, "place_Å": "-3.19 1.56 -1.26", "from_the_nearest_atom_with_the_most_spin_Å": 2.03, "neighbours": "6 O at 1.92 to 2.07 Å", "spin_on_each_atom": {"HSE06": -0.006, "DD-PBE0": -0.006, "r²SCAN": -0.007, "PBEsol": -0.005}, "spin_in_its_sphere_in_HSE06": {"s": -0.003, "p": -0.006}, "isotropic_a_MHz": {"HSE06": -50.3, "DD-PBE0": -49.6, "r²SCAN": -51.9, "PBEsol": -50.0}, "axial_b_MHz": {"HSE06": -0.41, "DD-PBE0": -0.42, "r²SCAN": -0.58, "PBEsol": -0.44}, "principal_values_in_HSE06_MHz": [-51.1, -50.1, -49.6], "axis_of_b_in_HSE06": "0.98 0.12 -0.17", "quadrupole_coupling_eQVzz/h_MHz": {"HSE06": -10.8, "DD-PBE0": -11.0, "r²SCAN": -9.45, "PBEsol": -8.19}, "η_in_HSE06": 0.87}, {"nucleus": "⁶⁹Ga", "count": 1, "place_Å": "-1.60 0.04 -3.91", "from_the_nearest_atom_with_the_most_spin_Å": 3.34, "neighbours": "4 O at 1.83 to 1.86 Å", "spin_on_each_atom": {"HSE06": -0.002, "DD-PBE0": -0.002, "r²SCAN": -0.002, "PBEsol": -0.001}, "spin_in_its_sphere_in_HSE06": {"s": -0.001, "p": -0.002, "d": 0.001}, "isotropic_a_MHz": {"HSE06": -16.6, "DD-PBE0": -15.9, "r²SCAN": -23.0, "PBEsol": -22.6}, "axial_b_MHz": {"HSE06": 0.47, "DD-PBE0": 0.46, "r²SCAN": 0.61, "PBEsol": 0.67}, "principal_values_in_HSE06_MHz": [-17.2, -16.8, -15.6], "axis_of_b_in_HSE06": "-0.11 0.30 0.95", "quadrupole_coupling_eQVzz/h_MHz": {"HSE06": 17.2, "DD-PBE0": 17.1, "r²SCAN": 16.9, "PBEsol": 17.0}, "η_in_HSE06": 0.8}, {"nucleus": "⁶⁹Ga", "count": 1, "place_Å": "-1.59 3.08 -3.92", "from_the_nearest_atom_with_the_most_spin_Å": 3.32, "neighbours": "4 O at 1.83 to 1.86 Å", "spin_on_each_atom": {"HSE06": -0.002, "DD-PBE0": -0.002, "r²SCAN": -0.002, "PBEsol": -0.001}, "spin_in_its_sphere_in_HSE06": {"s": -0.001, "p": -0.002, "d": 0.001}, "isotropic_a_MHz": {"HSE06": -15.9, "DD-PBE0": -15.2, "r²SCAN": -22.2, "PBEsol": -21.5}, "axial_b_MHz": {"HSE06": 0.51, "DD-PBE0": 0.51, "r²SCAN": 0.65, "PBEsol": 0.7}, "principal_values_in_HSE06_MHz": [-16.5, -16.3, -14.9], "axis_of_b_in_HSE06": "-0.14 -0.27 0.95", "quadrupole_coupling_eQVzz/h_MHz": {"HSE06": 16.7, "DD-PBE0": 16.7, "r²SCAN": 16.4, "PBEsol": 16.5}, "η_in_HSE06": 0.89}, {"nucleus": "¹⁷O", "count": 1, "place_Å": "-1.89 1.53 1.83", "from_the_nearest_atom_with_the_most_spin_Å": 2.9, "neighbours": "3 Ga at 1.86 to 1.90 Å", "spin_on_each_atom": {"HSE06": 0.025, "DD-PBE0": 0.024, "r²SCAN": 0.036, "PBEsol": 0.044}, "spin_in_its_sphere_in_HSE06": {"s": 0.001, "p": 0.024}, "isotropic_a_MHz": {"HSE06": -4.04, "DD-PBE0": -4.13, "r²SCAN": -5.49, "PBEsol": -2.21}, "core's_part_of_a_in_HSE06_MHz": 4.06, "axial_b_MHz": {"HSE06": -5.03, "DD-PBE0": -4.86, "r²SCAN": -6.68, "PBEsol": -7.44}, "principal_values_in_HSE06_MHz": [-14.1, 1.0, 0.97], "axis_of_b_in_HSE06": "-0.30 0.02 0.95", "quadrupole_coupling_eQVzz/h_MHz": {"HSE06": 6.11, "DD-PBE0": 6.12, "r²SCAN": 5.83, "PBEsol": 5.86}, "η_in_HSE06": 0.27}], "agreement_between_methods": {"about": "Each is against HSE06. The overlap is 1 − Σ|s − s′|/Σ(|s| + |s′|) over all atoms, and is 1 where their spins are the same. The counts and the mean are over the shells above that have a principal value of 5 MHz or more in HSE06, and the mean is of the changes' sizes, in the principal value whose axis lies nearest to that of HSE06's largest. DD-PBE0 has nearly HSE06's share of exact exchange in this host, so their agreement is little test.", "DD-PBE0": {"overlap_of_the_atoms'_spins": 0.99, "shells_with_the_same_sign_of_a": "8 of 8", "same_strongest_shell": true, "mean_change_in_the_largest_principal_value_percent": 2}, "r²SCAN": {"overlap_of_the_atoms'_spins": 0.92, "shells_with_the_same_sign_of_a": "7 of 7", "same_strongest_shell": true, "mean_change_in_the_largest_principal_value_percent": 21}, "PBEsol": {"overlap_of_the_atoms'_spins": 0.78, "shells_with_the_same_sign_of_a": "8 of 8", "same_strongest_shell": true, "mean_change_in_the_largest_principal_value_percent": 22}}, "host_crystal": {"space_group": "C2/m", "primitive_cell_Å": ["0.0000 3.0398 0.0000", "-1.3888 0.0000 5.6410", "6.1283 -1.5199 0.0022"], "supercell_matrix": [[-2, -2, -1], [-4, 1, 0], [1, -1, -2]], "nearest_image_Å": 12.6}, "run_times": ["a rough start in PBEsol or PBEsol+U, an HSE06 relaxation, and the couplings in HSE06 and then in the three other methods, in VASP (169 atoms): 7,078 s on 32 vCPUs (Intel Xeon)."]}